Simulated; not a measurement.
{"formula": "KBr2Cl", "space_group": "Cm", "property": "effective masses", "method": {"name": "r²SCAN+rVV10 without spin–orbit coupling or phonons, as the bare bands' conductivity masses, averaged over each edge's carriers at 300 K", "program": "The DFT code and BoltzTraP2 26.3.1", "known_error": "In our tests against HSE06 with spin–orbit coupling, r²SCAN's mean masses were 8% off for the electrons of 12 semiconductors and 13% off for the holes of nine, which were mostly too light."}, "notes": ["A carrier's mass is the harmonic mean over directions.", "The distance to the next band is the least at one k-point, among the states within 0.1 eV of the edge.", "Coordinates of k are in the reciprocal axes of the conventional cell.", "The remaining notes are on the crystal's structure and ground state.", "The gap of a halide in r²SCAN+rVV10 is typically 25 to 35% too narrow, by our tests."], "caution": "The crystal's structure or ground state is in some doubt; see the notes after the results.", "values": {"electron_mass_mₑ": 1.0, "electron_masses_by_direction_mₑ": {"at 14° from [101]": 0.4, "along b": 3.5, "at 16° from [10−1]": 12}, "electron_density_of_states_mass_mₑ": 3.3, "effective_density_of_conduction_states_at_300_K_per_cm3": 1.5e+20, "conduction_bottom_at": "near k = (0.44, 0, 0.25)", "distance_to_the_next_conduction_band_eV": 3.48, "hole_mass_mₑ": 2.5, "hole_masses_by_direction_mₑ": {"at 2° from [101]": 1.6, "at 26° from the normal to the ab plane": 2.4, "along b": 7.3}, "hole_density_of_states_mass_mₑ": 3.0, "effective_density_of_valence_states_at_300_K_per_cm3": 1.3e+20, "valence_top_at": "zone-boundary point k = (1, 0, 0.5)", "distance_to_the_next_valence_band_eV": 0.05}, "structure": {"cell": {"a": 9.571, "b": 4.871, "c": 5.484, "beta": 82.35}, "sites": [["K", "2a", 0, 0, 0], ["Br", "2a", 0.3152, 0, 0.2882], ["Br", "2a", 0.5062, 0, 0.5555], ["Cl", "2a", 0.6908, 0, 0.8359]], "relaxed_in": "r²SCAN+rVV10", "starting_structure": "a calculated one from the Alexandria database"}, "ground_state": {"method": "r²SCAN+rVV10", "program": "dft", "energy_above_hull_meV_per_atom": 49, "magnetic_order": "none"}, "notes_on_the_results": {"notes": ["The remaining notes are on the crystal's structure and ground state.", "The crystal's relaxation moved far from the starting structure.", "The crystal lies 49 meV per atom above another structure of this formula, one from our own calculations in space group Pnma."]}, "run_times": {"this_property": ["r²SCAN+rVV10 single point with band energies, 4 runs (4 atoms, 72 k-points): from 5 s (bands at 1 k-point) to 15 s (bands at 296 k-points) on 4 vCPUs (Intel Xeon), summing to 45 s.", "r²SCAN+rVV10 single point with band energies, 2 runs (4 atoms, 72 k-points, bands at 320 k-points): 6 s each on 16 vCPUs (Intel Xeon).", "BoltzTraP2, band interpolation and Boltzmann transport (4 atoms, 3 bands, 648 irreducible k-points): 8 s on 4 vCPUs (AMD EPYC).", "Together these used 6.7 vCPU-minutes."]}}